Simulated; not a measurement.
{"formula": "Rb2Sc2As2O", "space_group": "I4/mmm", "property": "orbital make-up of the electronic states", "method": {"name": "r²SCAN+rVV10, with Löwdin's projections of the states", "program": "our DFT code", "known_error": "In our tests on 61 crystals, our DFT code and VASP agreed within 0.05 eV on a centre and 1 point on a share nine times in ten, but another choice of orbitals often changes a share by 10 to 60% of itself, and typically moves a centre by 0.1 eV, or by 0.3 for an early metal's d and 0.7 for a metal's p."}, "notes": ["Our DFT code projects the states on free atoms' orbitals, made orthogonal by Löwdin's method, and our own script averages over energy, so counts and shares are approximate.", "A shell's centre is the mean energy of the middle 80% of its filled states, over all its element's atoms, and its marks are the means around their 10% and 90% points. Its count includes its share of the bonds, so a formally empty shell has one too.", "What a shell has below the lowest energy that is counted, as in the 2s bands of N, O and F, is left out, so its count can be short.", "Energies are from the valence-band top, and states are counted down to −12 eV, or −17 for Rb 4p and As 4s. A shell may have gaps between its marks, so its centre is a mean and needn't be a level. Weight in a distant band can pull a mark far out, and the centre too.", "The shares of the highest filled and the lowest empty state are means over any states that are degenerate with them. Those within 0.3 eV can differ, since a flatter band nearby can outweigh that state.", "The rest of the states lies in shells that aren't named, such as most elements' outer s, or in no orbital, as between the atoms. Most metals' empty p shells aren't projected on, so their neighbours' counts and shares take in part of that weight.", "The d shell of Sc is wide enough to take in part of the neighbours' states, so its weight in the filled states can be too high.", "These states are calculated without spin–orbit coupling, which would split Rb 4p."], "caution": "The crystal's structure or ground state is in some doubt; see the notes after the results.", "structure": {"cell": {"a": 4.37, "c": 17.619}, "sites": [["Rb", "4e", 0, 0, 0.1818], ["Sc", "4c", 0, 0.5, 0], ["As", "4e", 0, 0, 0.3984], ["O", "2a", 0, 0, 0]], "relaxed_in": "r²SCAN+rVV10", "starting_structure": "a calculated one from the Alexandria database"}, "values": {"filled_shells": {"Rb 4p": {"electrons_per_atom": 6.0, "centre_eV": -11.82, "lower_mark_eV": -12.1, "upper_mark_eV": -11.5}, "Sc 3d": {"electrons_per_atom": 1.5, "centre_eV": -2.63, "lower_mark_eV": -7.0, "upper_mark_eV": -1.0}, "As 4s": {"electrons_per_atom": 1.7, "centre_eV": -9.58, "lower_mark_eV": -10.5, "upper_mark_eV": -8.2}, "As 4p": {"electrons_per_atom": 4.4, "centre_eV": -1.48, "lower_mark_eV": -2.7, "upper_mark_eV": -0.4}, "O 2p": {"electrons_per_atom": 5.0, "centre_eV": -4.64, "lower_mark_eV": -5.5, "upper_mark_eV": -3.6}}, "shares_within_0.3_eV_of_the_valence_band_top_percent": {"As 4p": 84, "Sc 3d": 4, "O 2p": 3, "As 4s": 1, "the rest": 8}, "shares_within_0.3_eV_of_the_conduction_band_bottom_percent": {"Sc 3d": 84, "As 4p": 13, "O 2p": 2, "the rest": 1}, "shares_of_the_highest_filled_state_percent": {"As 4p": 89, "O 2p": 5, "Sc 3d": 1, "the rest": 6}, "shares_of_the_lowest_empty_state_percent": {"Sc 3d": 99, "the rest": 1}}, "ground_state": {"method": "r²SCAN+rVV10", "program": "our DFT code", "energy_above_hull_meV_per_atom": 8, "magnetic_order": "none"}, "notes_on_the_results": {"notes": ["The highest energy at which Rb 4p holds most of the states is −11.56 eV, and the next band begins 1.20 eV above that.", "The remaining notes are on the crystal's structure and ground state.", "The crystal's strongest bonds, judged by their lengths, formed layers before its relaxation, and now form a three-dimensional network.", "In r²SCAN+rVV10, a gap as narrow as this crystal's is often half the real one, or less."]}, "run_times": {"this_property": ["Our DFT code, r²SCAN+rVV10 single point with density of states (7 atoms, 7×7×7 k-mesh, 13×13×13 k-mesh for the density of states): 17 s on 16 vCPUs (Intel Xeon)."]}}